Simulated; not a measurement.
{"formula": "SrZnPBr", "space_group": "R-3m", "property": "electric field gradients and quadrupole couplings", "method": {"name": "r²SCAN+rVV10", "program": "dft", "known_error": "In our tests on 74 crystals, 83 quadrupole couplings of various elements lay typically 10% from the measured ones, and within 25% four times in five, though small ones can be far off."}, "notes": ["The gradients are for atoms at rest. Vzz is the tensor's principal value of largest size. A coupling is the size of eQVzz/h, for the isotope's tabulated quadrupole moment Q (Stone, IAEA, INDC(NDS)-0833, 2021).", "The remaining notes are on the crystal's structure and ground state.", "The gap in r²SCAN+rVV10 is typically 20 to 30% too narrow, by our tests."], "values": {"sites": {"Sr": {"Vzz_1e21_V_per_m2": -1.07, "asymmetry": 0.0, "isotope": "87Sr", "quadrupole_coupling_size_MHz": 7.86, "highest_NQR_line_MHz": 1.31}, "Zn": {"Vzz_1e21_V_per_m2": -0.22, "asymmetry": 0.0, "isotope": "67Zn", "quadrupole_coupling_size_MHz": 0.635, "highest_NQR_line_MHz": 0.19}, "P": {"Vzz_1e21_V_per_m2": -2.17, "asymmetry": 0.0}, "Br": {"Vzz_1e21_V_per_m2": 2.46, "asymmetry": 0.0, "Vzz_axis": "along c", "isotope": "79Br", "quadrupole_coupling_size_MHz": 18.3, "highest_NQR_line_MHz": 9.17}}}, "structure": {"cell": {"a": 4.161, "c": 40.978}, "sites": [["Sr", "6c", 0, 0, 0.0855], ["Zn", "6c", 0, 0, 0.3112], ["P", "6c", 0, 0, 0.3718], ["Br", "6c", 0, 0, 0.2047]], "relaxed_in": "r²SCAN+rVV10", "starting_structure": "a calculated one from the Alexandria database"}, "ground_state": {"method": "r²SCAN+rVV10", "program": "dft", "energy_above_hull_meV_per_atom": 59, "magnetic_order": "none"}, "notes_on_the_results": {"notes": ["By Löwdin's projections, Br's p orbital along the axis of Vzz holds 1.79 electrons, and the two across it 1.79 each on average. These counts move charge from anions to cations, so they compare only between sites with like neighbours, and to about 0.03 electron. In our tests an imbalance of under 0.2 electron followed the gradient poorly."]}, "run_times": {"this_property": ["r²SCAN+rVV10 single point with electric field gradients (8 atoms, 196 k-points): 16 s on 4 vCPUs (Intel Xeon).", "r²SCAN+rVV10 single point (8 atoms, 196 k-points): 34 s on 4 vCPUs (Intel Xeon).", "Together these used 3.3 vCPU-minutes."]}}